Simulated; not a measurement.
{"formula": "OsP2", "space_group": "Pnnm", "property": "relaxed structure and ground state", "method": {"name": "PBE", "program": "dft", "in_general": "The crystal is relaxed with density functional theory in a plane-wave PAW code, using PBE, a GGA functional, with spin. DFT starts from a learned potential's guess (PET-MAD or PET-OMat) where that lies near the starting structure, and from the starting structure too where the guess goes far. A few collinear magnetic orders are tried wherever a moment survives, and the relaxation keeps the starting symmetry unless such an order lowers it. All this is at 0 K, for perfectly ordered crystals, without zero-point energy, spin–orbit coupling, a Hubbard U or long-range dispersion forces."}, "values": {"volume_Å3_per_atom": 14.95, "density_g_per_cm3": 9.34, "formation_energy_eV_per_atom": -0.542, "band_gap_eV": 0.76, "least_direct_gap_eV": 1.05, "magnetic_order": "none"}, "structure": {"cell": {"a": 5.128, "b": 5.934, "c": 2.947}, "sites": [["Os", "2a", 0, 0, 0], ["P", "4g", 0.1627, 0.372, 0]], "relaxed_in": "PBE", "starting_structure": "a measured one from the Crystallography Open Database", "before_relaxation": {"space_group": "Pnnm", "cell": {"a": 5.101, "b": 5.902, "c": 2.918}, "sites": [["Os", "2a", 0, 0, 0], ["P", "4g", 0.1634, 0.3723, 0]]}}, "measured": ["Measured at an unlisted temperature: a = 5.101 Å, b = 5.902 Å and c = 2.918 Å (Acta Chemica Scandinavica A 31, 253, 1977; COD 9009916). The relaxed volume is 2.1% larger. In the measured cell, the relaxed fractional coordinates put every atom within 0.01 Å of its measured place."], "notes_on_the_results": {"notes": ["Relaxed OsP₂: space group Pnnm, 6 atoms in the primitive cell, 14.95 Å³ per atom, 9.34 g/cm³", "Neighbours: Os has 6 P (2 at 2.36 and 4 at 2.40 Å) and 2 Os at 2.95 Å [OsP₆ octahedron, angles 76 to 104°]. P has 1 P at 2.26 Å and 3 Os (1 at 2.36 and 2 at 2.40 Å).", "Formation energy: −0.542 eV per atom, from hcp Os (space group P6_3/mmc) and black P (space group Cmce; measured enthalpies start from red P or else from white P, which lies higher).", "Magnetism: no moments survive from a start with parallel spins.", "Band gap (PBE): 0.76 eV, indirect, from a point near k = (0, 0.37, 0.19) to a point near k = (0, 0, 0.17). The least direct gap is 1.05 eV, at a point near k = (0, 0, 0.07). Here k is in the reciprocal axes of the conventional cell."]}, "run_times": {"this_calculation": ["The learned potential PET-MAD, first guess at the structure, which DFT may not use (6 atoms): 11 s on 4 vCPUs (AMD EPYC).", "PBE single point, 3 runs (6 atoms): from 6 s (420 k-points) to 8 s (480 k-points) on 4 vCPUs (Intel Xeon), summing to 21 s.", "PBE relaxation (6 atoms, 216 k-points, 7 steps): 10 s on 4 vCPUs (Intel Xeon).", "PBE single point with band energies, 3 runs (6 atoms, 270 k-points): from 6 s (bands at 38 k-points) to 10 s (bands at 247 k-points) on 4 vCPUs (Intel Xeon), summing to 22 s.", "Together these used 4.3 vCPU-minutes."]}}